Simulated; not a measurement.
{"material": "amorphous Si₄₂Al₃₉B₁₉ oxide", "family": "silicate glasses and oxynitrides", "design": {"base": "Si", "second": "Al", "second_percent": 39, "third": "B", "third_percent": 19, "fourth": null, "fourth_percent": 0, "nitrogen": 0}, "nominal_atomic_percent": {"Al": 14.39, "B": 7.01, "O": 63.1, "Si": 15.5}, "method": "One cell of this glass, which learned potentials quenched from the melt and DFT then relaxed. One cell's values scatter about the glass's. Springs kept the hot anions from pairing. So fast a quench leaves more disorder than a real glass has, and the composition may really crystallise or unmix. VASP then calculated the cells in r²SCAN+rVV10 at one k-point, without spin. A cell counts as relaxed if no force is over 0.15 eV/Å. A learned potential proposes how the ions follow a strain or a field, and directions in which it slides are pinned. That can leave one cell's modulus a fifth too high. The moduli are Voigt's averages, an upper bound. Neighbours are counted within 1.32 times the cation's usual distance to its three nearest anions, and their means are over the cations. The mean bond length averages each kind of bond's median. The formation energy is from the elements' crystals and molecules, whose runs had their own cutoff and k-meshes, with no correction. The electrons' responses are plain r²SCAN's. The spectrum is of independent electrons on a finer mesh, with the empty bands raised by HSE06's shift. Tauc's line is fitted where α is 30,000 to 200,000 per cm, and no gap is given where it ends well below the cells' lowest transitions. The index is at 633 nm, from ε∞ in a finite field, with that spectrum's dispersion.", "check_against_measurements": {"summary": "Against measurements on dense films and bulk glasses of oxides and oxynitrides, this method's mean error, and its root-mean-square error in a change, were: density 1% low and 5% (45 cases); Young's modulus 18% low and 21% (29 cases); index 1% high and 3% (34 cases); dielectric constant κ 3% low and 37% (76 cases); Tauc gap 13% low and 23% (31 cases, and 1 with no value). Over amorphous materials of all sorts, they were 1% high and 2% for 50 bond lengths, and 1% high and 13% for 53 coordination numbers. No formation energy or thermal conductivity was compared.", "properties": {"density": {"bar": "met", "least_change_taken_as_resolved": "12%"}, "Young's modulus": {"bar": "missed, with an error in a change of 21% (23% among films), against a bar of 11% and 64% for predicting no change", "least_change_taken_as_resolved": "26%"}, "refractive index": {"bar": "missed, with an error in a change of 4.1% among films, against a bar of 3.5% and 19% for predicting no change", "least_change_taken_as_resolved": "7%"}, "dielectric constant κ": {"bar": "missed, with an error in a change of 37% (45% among films), against a bar of 15% and 90% for predicting no change", "least_change_taken_as_resolved": "57%"}, "Tauc gap": {"bar": "missed, with an error in a change of 23%, against a bar of 9% and 39% for predicting no change", "least_change_taken_as_resolved": "26%"}, "mean bond length": {"bar": "missed, with an error in a change of 2.7% among films, against a bar of 2% and 22% for predicting no change", "least_change_taken_as_resolved": "4%"}, "mean coordination number": {"bar": "missed, with an error in a change of 13% (15% among films), against a bar of 10% and 69% for predicting no change", "least_change_taken_as_resolved": "17%"}}}, "atoms_in_the_cell": {"Al": 15, "B": 7, "O": 65, "Si": 16}, "density_g_per_cm3": 2.447, "youngs_modulus_gpa": 74.478, "mean_coordination": 3.868, "mean_bond_length_angstrom": 1.653, "formation_energy_ev_per_atom": -2.953, "bulk_modulus_gpa": 56.135, "shear_modulus_gpa": 29.119, "failures": [], "structure_from_the_learned_potential": {"cubic_cell_side_angstrom": 11.031, "positions_angstrom": {"Al": [[9.693, 5.231, 7.355], [8.691, 2.341, 4.861], [6.032, 10.928, 8.821], [2.489, 2.199, 10.619], [10.414, 10.542, 5.318], [5.465, 9.073, 6.971], [5.306, 0.441, 2.658], [0.64, 2.696, 8.034], [3.951, 3.319, 1.671], [9.305, 10.65, 8.301], [10.139, 8.673, 2.469], [1.149, 2.934, 2.668], [0.544, 4.072, 5.122], [8.562, 11.013, 0.471], [9.608, 7.224, 9.189]], "B": [[1.097, 8.769, 4.499], [10.501, 1.053, 9.795], [4.921, 1.327, 10.983], [4.549, 5.096, 5.351], [8.957, 4.858, 4.831], [6.304, 6.358, 10.771], [7.487, 8.728, 4.982]], "O": [[6.825, 9.269, 5.99], [4.116, 7.647, 2.496], [3.779, 8.982, 10.286], [7.633, 3.237, 8.902], [9.115, 4.025, 11.006], [9.726, 10.965, 10.109], [10.97, 9.381, 3.952], [1.385, 4.302, 3.685], [4.215, 7.987, 6.725], [6.715, 5.081, 10.566], [1.991, 6.761, 7.541], [9.292, 10.278, 1.975], [5.571, 1.23, 4.973], [1.757, 1.69, 3.813], [2.248, 2.888, 1.288], [5.061, 6.741, 0.134], [10.731, 7.066, 10.424], [10.708, 1.117, 8.452], [7.327, 7.449, 4.596], [7.269, 10.082, 10.777], [10.476, 3.9, 8.027], [7.656, 0.56, 8.378], [8.688, 5.684, 8.907], [4.253, 4.929, 2.11], [8.779, 7.626, 2.344], [2.751, 9.722, 1.55], [9.823, 3.697, 4.772], [4.504, 10.145, 3.421], [9.361, 0.763, 4.267], [8.756, 8.8, 9.028], [2.544, 0.45, 10.59], [6.164, 9.129, 8.705], [0.462, 7.99, 1.692], [4.067, 6.635, 8.945], [7.044, 0.302, 2.819], [4.299, 2.586, 0.083], [5.266, 1.044, 9.727], [7.296, 2.946, 4.03], [10.536, 2.884, 2.056], [8.488, 1.653, 0.812], [9.634, 10.097, 6.749], [5.791, 2.155, 7.333], [0.818, 8.141, 5.676], [2.333, 6.931, 0.01], [1.081, 2.711, 6.203], [5.04, 10.792, 7.264], [3.276, 1.373, 6.147], [4.935, 3.807, 5.059], [1.204, 9.234, 10.537], [7.245, 7.355, 10.5], [5.063, 0.468, 0.96], [8.552, 5.26, 6.041], [0.941, 0.133, 5.737], [4.039, 5.334, 6.601], [2.316, 8.799, 3.988], [0.245, 5.533, 5.985], [6.439, 6.316, 2.46], [8.361, 2.169, 6.531], [8.408, 9.506, 4.272], [10.369, 6.995, 7.62], [8.652, 5.397, 3.641], [1.964, 2.788, 9.111], [10.832, 1.996, 10.698], [4.926, 2.298, 2.841], [4.661, 6.087, 4.447]], "Si": [[5.743, 2.701, 4.226], [1.815, 1.42, 5.388], [0.671, 6.918, 6.676], [7.81, 6.717, 3.219], [8.068, 4.471, 9.862], [9.717, 2.693, 0.713], [4.837, 1.172, 6.428], [3.76, 7.335, 10.376], [7.323, 8.796, 9.827], [4.838, 6.231, 2.822], [3.449, 9.081, 2.852], [3.6, 6.679, 7.405], [2.609, 9.949, 10.985], [0.907, 7.757, 0.171], [8.418, 10.8, 3.315], [7.375, 2.129, 7.76]]}}, "structure_relaxed_by_dft": {"cubic_cell_side_angstrom": 11.016, "positions_angstrom": {"Al": [[9.68, 5.224, 7.346], [8.689, 2.334, 4.849], [6.03, 10.902, 8.814], [2.485, 2.206, 10.605], [10.393, 10.521, 5.307], [5.462, 9.063, 6.965], [5.295, 0.442, 2.658], [0.633, 2.691, 8.022], [3.947, 3.311, 1.667], [9.292, 10.64, 8.288], [10.132, 8.673, 2.455], [1.153, 2.936, 2.667], [0.543, 4.063, 5.119], [8.541, 11.002, 0.47], [9.587, 7.212, 9.176]], "B": [[1.093, 8.754, 4.486], [10.49, 1.05, 9.788], [4.911, 1.315, 10.966], [4.548, 5.099, 5.341], [8.939, 4.856, 4.825], [6.294, 6.336, 10.771], [7.488, 8.715, 4.979]], "O": [[6.825, 9.25, 5.991], [4.115, 7.649, 2.471], [3.776, 8.974, 10.288], [7.639, 3.223, 8.899], [9.119, 4.033, 10.999], [9.702, 10.951, 10.097], [10.962, 9.383, 3.93], [1.404, 4.297, 3.692], [4.202, 7.99, 6.7], [6.707, 5.059, 10.563], [1.987, 6.767, 7.53], [9.279, 10.266, 1.965], [5.569, 1.233, 4.971], [1.761, 1.687, 3.806], [2.243, 2.89, 1.283], [5.048, 6.717, 0.141], [10.71, 7.044, 10.409], [10.694, 1.115, 8.44], [7.326, 7.441, 4.574], [7.25, 10.07, 10.761], [10.448, 3.886, 8.017], [7.645, 0.558, 8.368], [8.673, 5.675, 8.893], [4.24, 4.923, 2.102], [8.768, 7.63, 2.321], [2.726, 9.72, 1.56], [9.814, 3.692, 4.772], [4.489, 10.141, 3.431], [9.36, 0.764, 4.255], [8.741, 8.786, 9.019], [2.531, 0.458, 10.582], [6.156, 9.105, 8.691], [0.468, 7.967, 1.694], [4.077, 6.64, 8.927], [7.03, 0.296, 2.818], [4.294, 2.58, 0.083], [5.249, 1.028, 9.708], [7.296, 2.945, 4.019], [10.521, 2.877, 2.071], [8.472, 1.658, 0.812], [9.613, 10.08, 6.739], [5.783, 2.169, 7.33], [0.783, 8.132, 5.66], [2.331, 6.905, 11.016], [1.073, 2.7, 6.196], [5.045, 10.781, 7.253], [3.273, 1.375, 6.143], [4.946, 3.811, 5.054], [1.201, 9.209, 10.518], [7.232, 7.341, 10.503], [5.05, 0.458, 0.964], [8.531, 5.252, 6.038], [0.941, 0.12, 5.724], [4.036, 5.338, 6.592], [2.318, 8.769, 3.991], [0.243, 5.522, 5.982], [6.432, 6.306, 2.441], [8.349, 2.158, 6.515], [8.413, 9.501, 4.274], [10.351, 6.983, 7.615], [8.647, 5.395, 3.628], [1.959, 2.783, 9.093], [10.817, 1.995, 10.693], [4.918, 2.295, 2.839], [4.652, 6.088, 4.429]], "Si": [[5.741, 2.702, 4.219], [1.814, 1.412, 5.384], [0.663, 6.913, 6.667], [7.806, 6.711, 3.194], [8.064, 4.464, 9.855], [9.706, 2.697, 0.723], [4.835, 1.177, 6.427], [3.759, 7.325, 10.364], [7.309, 8.775, 9.82], [4.828, 6.23, 2.804], [3.44, 9.073, 2.853], [3.596, 6.685, 7.392], [2.597, 9.941, 10.976], [0.905, 7.73, 0.17], [8.41, 10.787, 3.308], [7.37, 2.126, 7.751]]}}, "run_times": ["melt and quench on the learned potential PET-MAD-S 1.6 (with VASP's single points, to correct its pressure), 6 runs (100 to 103 atoms): 8,913 to 9,529 s each on 4 vCPUs (AMD EPYC).", "r²SCAN+rVV10 relaxation in VASP, 6 runs (100 to 103 atoms): 268 to 798 s each on 16 vCPUs (AMD EPYC).", "r²SCAN response to a field in VASP, 4 runs (100 to 103 atoms): 903 to 1,424 s each on 16 vCPUs (AMD EPYC).", "r²SCAN+rVV10 force constants in VASP, 4 runs (100 to 103 atoms): 553 to 749 s each on 16 vCPUs (AMD EPYC).", "r²SCAN+rVV10 elastic constants in VASP, 6 runs (100 to 103 atoms): 1,011 to 1,334 s each on 16 vCPUs (AMD EPYC).", "HSE06 levels in VASP, 4 runs (100 to 103 atoms): 108 to 148 s each on 16 vCPUs (AMD EPYC).", "r²SCAN optical spectrum in VASP, 4 runs (100 to 103 atoms): 651 to 762 s each on 16 vCPUs (AMD EPYC).", "r²SCAN response to a field in VASP (again, by damped steps, as the Born charges had missed their sum rule), 2 runs (103 atoms): 1,903 to 2,141 s each on 16 vCPUs (AMD EPYC)."]}